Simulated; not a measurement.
{"formula": "ZrRuB4", "space_group": "Pbam", "property": "optical response and colour of a metal", "method": {"name": "r²SCAN", "program": "dft", "known_error": "In our tests on 21 metals, its reflectance near 633 nm missed the measured one by 4 percentage points in the median, but by 19 to 28 in copper, TiN and AuAl₂, and in an earlier test by 38 in VN."}, "notes": ["The spectrum is that of independent particles, without local fields or spin–orbit coupling. The free electrons' damping isn't calculated, but taken as 0.1 eV. The transitions between bands are smeared by 0.1 eV, and their lifetimes, which would smooth peaks and dips, are left out.", "A reflectance is a flat surface's at normal incidence, and the colour is that of its mirror reflection in daylight. They and ε are means over polarisations. The film is free-standing and has that mean ε, and the sunlight is AM1.5G. The sphere is far smaller than the wavelength, and a value for a range is a mean over photon energy.", "The lowest plasmon is taken as the first energy at which ε₁ rises through zero with an ε₂ under 2, or under 5 if that zero is sharp. The strongest peak of energy loss can lie far higher. Over 8 eV ε₁ often grazes zero, so the plasmon can be many eV wide, and another zero could have counted. Its energy hasn't been tested against measurement."], "values": {"unscreened_plasma_energy_of_free_electrons_eV": 3.72, "least_unscreened_plasma_energy_over_polarisations_eV": 3.31, "polarisation_of_plasmon_and_onset": "along b", "lowest_plasmon_eV": 22.89, "interband_onset_eV": null, "reflectance_percent": {"450 nm": 45, "550 nm": 53, "633 nm": 51, "650 nm": 51}, "permittivity_at_633_nm": {"ε1": 4.3, "ε2": 20}, "interband_ε2": {"0.5 eV": 60, "0.75 eV": 39, "1 eV": 35, "1.25 eV": 27, "1.5 eV": 22, "2 eV": 20, "3 eV": 15, "5 eV": 9.9}, "colour_CIELAB": {"L*": 77, "a*": -4, "b*": 6, "C*": 7}, "sunlight_absorbed_by_an_opaque_piece_percent": 44, "daylight_through_a_10_nm_film_percent": 22, "width_of_hyperbolic_range_eV": 0.0, "absorption_of_a_small_sphere_in_water_um2_per_um3": {"400 to 700 nm": 14, "700 to 1350 nm": 5.3}, "mean_interband_ε2_from_800_to_2500_nm": 35}, "structure": {"cell": {"a": 5.847, "b": 11.35, "c": 3.437}, "sites": [["Zr", "4g", 0.1303, 0.1492, 0], ["Ru", "4g", 0.1397, 0.4048, 0], ["B", "4h", 0.0269, 0.6941, 0.5], ["B", "4h", 0.1152, 0.5475, 0.5], ["B", "4h", 0.1322, 0.9695, 0.5], ["B", "4h", 0.2055, 0.8121, 0.5]], "relaxed_in": "r²SCAN", "starting_structure": "a calculated one from the Open Quantum Materials Database"}, "ground_state": {"method": "r²SCAN", "program": "dft", "energy_above_hull_meV_per_atom": 33, "magnetic_order": "none"}, "notes_on_the_results": {"notes": ["The free electrons' plasma energy is 3.72 eV (3.6 along a, 4.2 along b and 3.3 along c). The plasmon is given for light polarised along b, where the crystal conducts best. That polarisation's ε₁ first rises through zero at 1.83 eV, but with an ε₂ of 16 that is too damped to count as a plasmon. The lowest zero that is sharp, or has little loss, is the plasmon at 22.89 eV.", "For light polarised along b, the ε₂ of the transitions between bands is already over 1 at 0.3 eV, the lowest energy that is looked at, so no onset is given. A clear window, in which it stays under 1 just above the plasmon, is looked for only where the plasmon lies under 5 eV.", "At 633 nm, depending on the polarisation, it reflects 52% along a, 49% along b and 51% along c, a contrast of 3 points.", "The absorption of a small sphere of it in water has no strong, clear peak between 0.5 and 5 eV, but rises to 45 μm² per μm³ by 5 eV. The sphere's plasmon needs ε₁ near −3.5 and a small ε₂.", "From 5.67 eV to 8 eV, the highest that is looked at, ε₁ is negative for one polarisation and positive for another, and that is the widest of several such stretches. But to count as hyperbolic it has to be larger in size than ε₂ in both, and no such range is 0.05 eV wide. Within that stretch it comes nearest at 7.92 eV, where ε is 2.3 + 6.8i along a, 1.7 + 6.9i along b and −2.1 + 7.7i along c."]}, "run_times": {"this_property": ["r²SCAN single point with independent-particle optics (24 atoms, 270 k-points, 135-point k-mesh for the optics, 201 bands, k·p interpolation between the k-points): 27 s on 16 vCPUs (AMD EPYC)."]}}